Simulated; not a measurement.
{"material": "ZrO2 with Cd on 9.38% of the cation sites and compensating vacancies on 4.69% of the O sites, stress-free", "series": ["ZrO2 with 3 X on cation sites and 3 anion vacancies, in a cell of 32 formula units, stress-free: the element X changes", "Fluorite oxides with 3 Cd on cation sites and 3 anion vacancies, in a cell of 32 formula units, stress-free: the host changes", "ZrO2 with n Cd on cation sites and n anion vacancies, in a cell of 32 formula units, stress-free: the number n changes"], "method": "Plane-wave PAW DFT in our DFT code, with static nuclei, in a neutral periodic cell of 32 formula units, Zr29Cd3O61. Structures were searched with the learned potential PET-MAD, which also proposed the steps, and relaxed on r²SCAN+rVV10's forces at the k-point (¼, ¼, ¼). Values in r²SCAN, PBEsol and LDA are each relaxed again in that functional, on its own lattice, and HSE06's are single points on the r²SCAN+rVV10 structures. Energies, gaps and charges are taken on four k-points that include Γ, after a search for lower electronic states, which also tries spin in the main method, and in the others if the gap is narrow. A gap is between the last filled and the first empty level there, a defect's included. The smooth cutoff is centred at 570 eV, or 510 eV in HSE06. The cell's edges are free and its angles held, but for the monoclinic phase's own. The polar phase's long axis is a, its polar and spacer layers alternate along b, and its polar axis is c. Space groups are those of the pure oxides. Each phase was tested for a plateau by relaxing its atoms further, towards 0.001 eV/Å, and then its cell if they moved, and any fall of over 0.5 meV per formula unit was kept. The cations are in one fixed quasi-random arrangement. Coordinations are Hoppe's effective ones, with their weighted bond lengths. PET-MAD tried each compensating vacancy or guest anion on each site in turn, separately in each stress-free phase. With several such vacancies that reaches only a few of their arrangements, so a phase's lowest one may lie several to tens of meV per formula unit under the one that is given. The search for the tetragonal phase leans against forms in which Hf and Zr lose their eighth bond, and of two searches for a sevenfold phase, one that keeps it whole is preferred to one that half collapses. Two cells' levels are lined up by the mean electrostatic potential at their O atoms. There is no vibrational, surface or interface energy.", "known_errors": ["The checks against measurements give mean differences, for r²SCAN+rVV10 unless another method is named. Our marks were set beforehand. A value's is in brackets, and changes between compositions or stresses have to be within 50% of their size, with 80% going the right way.", "The polar phase's lattice constants, against measured ones of HfO2 with Ce, Y or Zr and of ZrO2: 0.6% off on 16 values (mark 1%). This met our marks.", "The HSE06 gap, against a film of Hf0.5Zr0.5O2: 6% too high on 1 value (mark 10%). This met our marks.", "The tetragonal phase's energy over the monoclinic's at 0 K, against the heats of that change in hot HfO2 and ZrO2: 28% too high on 2 values (mark 30%); the change is 98% off. This missed our marks.", "Whether the dopants with which one lab found a high remanent polarisation (Y, La, Sr, Ba, Nd, Sm and Er) favour polar over monoclinic HfO2, at 6.25%, more than those with a low one (Al, Ga, In, Mg, Co and Ni): 42 of 42 pairs go the right way. This met our marks. The order within either group wasn't tested.", "Which way HfO2's phases move with more Y, Sr, Ba, Mg or Ce, against experiment: 5 of 6 go the right way. This met our marks. The wrong one is Mg's.", "Other dopants weren't checked, nor the effects of vacancies or strain.", "VASP's r²SCAN+rVV10 differs by 6% on 23 energies (of 36 meV per formula unit on average).", "In undoped crystals, on 33 energies (of 47 meV per formula unit on average), the differences from the RPA are 6% for r²SCAN+rVV10, 33% for r²SCAN, 13% for PBEsol, 35% for LDA and 50% for HSE06.", "A doped cell's stress-free phases are searched twice, the second time harder. So a lower form may remain.", "Another quasi-random arrangement of the dopants changed 84 energies between phases by 24% on average, and 28 meV per formula unit at most."], "doubts": ["Some of these results are doubtful; see the notes after them."], "energy_over_the_polar_phase_meV_per_formula_unit": {"monoclinic (P2₁/c)": {"r²SCAN+rVV10": -27.5, "r²SCAN": -41.3, "PBEsol": -43.1, "HSE06": -53.8, "methods_agree_on_the_sign": "yes among these, but the polar phase isn't kept in LDA"}, "antipolar orthorhombic (Pbca)": {"r²SCAN+rVV10": -26.2, "r²SCAN": -21.6, "PBEsol": -24.7, "HSE06": -19.2, "methods_agree_on_the_sign": "yes among these, but the polar phase isn't kept in LDA"}, "tetragonal (P4₂/nmc)": {"r²SCAN+rVV10": -61.2, "r²SCAN": -53.5, "PBEsol": -57.8, "HSE06": -53.5, "methods_agree_on_the_sign": "yes among these, but the polar phase isn't kept in LDA"}}, "lowest_of_these": {"r²SCAN+rVV10": "tetragonal", "r²SCAN": "tetragonal", "PBEsol": "tetragonal", "HSE06": "monoclinic or tetragonal (within 2 meV)"}, "r²SCAN+rVV10_over_the_polar_phase_in_two_other_quasi_random_arrangements_searched_once_meV_per_formula_unit": [{"monoclinic": -24.7, "antipolar": -36.9, "tetragonal": -69.2}, {"monoclinic": -27.0, "antipolar": -7.2, "tetragonal": -62.9}], "changes": {"from": "ZrO2, stress-free", "the monoclinic (P2₁/c) phase's energy over the polar phase's, in meV per formula unit": {"r²SCAN+rVV10": 6.7, "r²SCAN": 9.1, "PBEsol": 9.6, "HSE06": 8.9, "methods_agree_on_the_sign": "yes among these, but the polar phase isn't kept in LDA"}, "the antipolar orthorhombic (Pbca) phase's energy over the polar phase's, in meV per formula unit": {"r²SCAN+rVV10": -12.4, "r²SCAN": -11.6, "PBEsol": -13.5, "HSE06": -11.8, "methods_agree_on_the_sign": "yes among these, but the polar phase isn't kept in LDA"}, "the tetragonal (P4₂/nmc) phase's energy over the polar phase's, in meV per formula unit": {"r²SCAN+rVV10": -88.0, "r²SCAN": -83.9, "PBEsol": -83.8, "HSE06": -85.2, "methods_agree_on_the_sign": "yes among these, but the polar phase isn't kept in LDA"}, "the polar phase's gap, in eV": {"r²SCAN+rVV10": -0.62, "r²SCAN": -0.6, "PBEsol": -0.54, "HSE06": -0.64, "methods_agree_on_the_sign": "yes among these, but the polar phase isn't kept in LDA"}, "the polar phase's last filled and first empty levels, in eV": {"HSE06": [0.25, -0.39]}}, "phases": {"polar orthorhombic (Pca2₁)": {"search": "PET-MAD relaxed 491 starts, of which 166 kept this phase, and r²SCAN+rVV10 refined 18.", "r²SCAN+rVV10": {"a_b_c_A": [5.238, 5.087, 5.138], "volume_per_cation_site_A3": 34.22, "by_element": {"Cd": {"coordination": 5.9, "bond_A": 2.303, "bader_charge_e": 1.34}, "Zr": {"coordination": 6.4, "bond_A": 2.135, "bader_charge_e": 2.68}, "O": {"coordination": 3.3, "bond_A": 2.143, "bader_charge_e": -1.34}}, "mean_anion_shifts_from_fluorite_A": {"tetragonal_along_a": 0.283, "polar_along_c": 0.209, "antipolar_along_c": 0.196}, "rms_shift_from_the_pure_phase_A": 0.26}, "r²SCAN": {"a_b_c_A": [5.259, 5.097, 5.151]}, "PBEsol": {"a_b_c_A": [5.227, 5.075, 5.127]}, "gap_eV": {"r²SCAN+rVV10": 3.78, "r²SCAN": 3.8, "PBEsol": 3.33, "HSE06": 4.88}, "lowest_sites_found": [{"what": "anion vacancy", "bonded_sites": ["Cd", "Zr", "Zr"], "nearest_dopant_A": 2.0, "nearest_vacancy_A": 3.0}, {"what": "anion vacancy", "bonded_sites": ["Zr", "Zr", "Zr"], "nearest_dopant_A": 3.5, "nearest_vacancy_A": 3.0}, {"what": "anion vacancy", "bonded_sites": ["Cd", "Zr", "Zr"], "nearest_dopant_A": 2.0, "nearest_vacancy_A": 6.4}]}, "monoclinic (P2₁/c)": {"search": "PET-MAD relaxed 227 starts, of which 220 kept this phase, and r²SCAN+rVV10 refined 9.", "r²SCAN+rVV10": {"a_b_c_A": [5.323, 5.168, 5.185], "angles_deg": [90.0, 90.0, 98.3], "volume_per_cation_site_A3": 35.29, "by_element": {"Cd": {"coordination": 5.6, "bond_A": 2.27, "bader_charge_e": 1.33}, "Zr": {"coordination": 6.4, "bond_A": 2.132, "bader_charge_e": 2.67}, "O": {"coordination": 3.4, "bond_A": 2.14, "bader_charge_e": -1.34}}}, "r²SCAN": {"a_b_c_A": [5.341, 5.182, 5.197], "angles_deg": [90.0, 90.0, 98.4]}, "PBEsol": {"a_b_c_A": [5.313, 5.159, 5.181], "angles_deg": [90.0, 90.0, 98.7]}, "LDA": {"a_b_c_A": [5.266, 5.12, 5.142], "angles_deg": [90.0, 90.0, 98.6]}, "gap_eV": {"r²SCAN+rVV10": 3.54, "r²SCAN": 3.59, "PBEsol": 3.09, "LDA": 3.05, "HSE06": 4.64}, "last_filled_and_first_empty_levels'_shifts_from_the_polar_phase_eV": {"HSE06": [-0.08, -0.32]}, "lowest_sites_found": [{"what": "anion vacancy", "bonded_sites": ["Cd", "Zr", "Zr"], "nearest_dopant_A": 2.1, "nearest_vacancy_A": 2.9}, {"what": "anion vacancy", "bonded_sites": ["Cd", "Zr", "Zr"], "nearest_dopant_A": 2.0, "nearest_vacancy_A": 4.8}, {"what": "anion vacancy", "bonded_sites": ["Cd", "Zr", "Zr"], "nearest_dopant_A": 2.0, "nearest_vacancy_A": 2.9}]}, "antipolar orthorhombic (Pbca)": {"search": "PET-MAD relaxed 243 starts, of which 210 kept this phase, and r²SCAN+rVV10 refined 13.", "r²SCAN+rVV10": {"a_b_c_A": [5.217, 5.063, 5.132], "volume_per_cation_site_A3": 33.89, "by_element": {"Cd": {"coordination": 5.8, "bond_A": 2.296, "bader_charge_e": 1.33}, "Zr": {"coordination": 6.6, "bond_A": 2.142, "bader_charge_e": 2.68}, "O": {"coordination": 3.4, "bond_A": 2.15, "bader_charge_e": -1.34}}}, "r²SCAN": {"a_b_c_A": [5.228, 5.077, 5.146]}, "PBEsol": {"a_b_c_A": [5.205, 5.052, 5.121]}, "LDA": {"a_b_c_A": [5.164, 5.014, 5.079]}, "gap_eV": {"r²SCAN+rVV10": 3.62, "r²SCAN": 3.63, "PBEsol": 3.12, "LDA": 3.13, "HSE06": 4.7}, "last_filled_and_first_empty_levels'_shifts_from_the_polar_phase_eV": {"HSE06": [-0.12, -0.29]}, "lowest_sites_found": [{"what": "anion vacancy", "bonded_sites": ["Cd", "Zr", "Zr"], "nearest_dopant_A": 2.1, "nearest_vacancy_A": 4.7}, {"what": "anion vacancy", "bonded_sites": ["Cd", "Zr", "Zr"], "nearest_dopant_A": 2.0, "nearest_vacancy_A": 3.4}, {"what": "anion vacancy", "bonded_sites": ["Cd", "Cd", "Zr", "Zr"], "nearest_dopant_A": 2.2, "nearest_vacancy_A": 3.4}]}, "tetragonal (P4₂/nmc)": {"search": "PET-MAD relaxed 227 starts, of which 227 kept this phase, and r²SCAN+rVV10 refined 14.", "r²SCAN+rVV10": {"a_b_c_A": [5.14, 5.129, 5.098], "volume_per_cation_site_A3": 33.6, "by_element": {"Cd": {"coordination": 6.3, "bond_A": 2.314, "bader_charge_e": 1.35}, "Zr": {"coordination": 6.8, "bond_A": 2.152, "bader_charge_e": 2.69}, "O": {"coordination": 3.5, "bond_A": 2.162, "bader_charge_e": -1.34}}, "rms_shift_from_the_pure_phase_A": 0.27, "share_of_Hf_and_Zr_with_eight_bonds_of_those_that_vacancies_allow": 0.66}, "r²SCAN": {"a_b_c_A": [5.156, 5.142, 5.11]}, "PBEsol": {"a_b_c_A": [5.128, 5.117, 5.087]}, "LDA": {"a_b_c_A": [5.081, 5.072, 5.048]}, "gap_eV": {"r²SCAN+rVV10": 3.84, "r²SCAN": 3.87, "PBEsol": 3.34, "LDA": 3.36, "HSE06": 4.93}, "last_filled_and_first_empty_levels'_shifts_from_the_polar_phase_eV": {"HSE06": [-0.17, -0.11]}, "lowest_sites_found": [{"what": "anion vacancy", "bonded_sites": ["Cd", "Zr", "Zr", "Zr"], "nearest_dopant_A": 2.1, "nearest_vacancy_A": 3.3}, {"what": "anion vacancy", "bonded_sites": ["Cd", "Zr", "Zr", "Zr"], "nearest_dopant_A": 2.1, "nearest_vacancy_A": 3.3}, {"what": "anion vacancy", "bonded_sites": ["Cd", "Cd", "Zr", "Zr"], "nearest_dopant_A": 2.1, "nearest_vacancy_A": 3.3}]}, "non-polar orthorhombic (Pbcn)": {"search": "PET-MAD relaxed 507 starts, of which 0 kept this phase, and r²SCAN+rVV10 refined 2.", "not_found": "In r²SCAN+rVV10 it relaxed to a structure nearer to the tetragonal phase. It ended 0.26 Å rms from the pure tetragonal phase, with 1 atom over 0.7 Å from its sites, and 19% of the way to the antipolar phase. That end lies at -38.6 meV per formula unit from the polar phase."}}, "r²SCAN+rVV10_structure_of_the_polar_phase": {"cell_A": [[10.476, 0.0, 0.0], [0.0, 10.173, 0.0], [0.0, 0.0, 10.275]], "fractional_positions": {"Cd": "0.0165 0.0084 0.0094; 0.2453 0.5055 0.2394; 0.5128 0.5063 0.5047", "Zr": "0.0119 0.0090 0.4941; 0.9836 0.2490 0.2444; 0.9803 0.2449 0.7464; 0.0140 0.5177 0.0012; 0.0231 0.5133 0.4924; 0.9915 0.7482 0.2485; 0.9939 0.7374 0.7380; 0.2404 0.0167 0.2544; 0.2309 0.0029 0.7465; 0.2597 0.2363 0.9862; 0.2424 0.2446 0.5117; 0.2377 0.5088 0.7459; 0.2637 0.7496 0.9981; 0.2675 0.7466 0.4945; 0.5142 0.0031 0.9978; 0.5150 0.0040 0.5082; 0.5030 0.2325 0.2482; 0.4849 0.2415 0.7460; 0.4948 0.5050 0.9963; 0.4877 0.7366 0.2536; 0.4872 0.7380 0.7470; 0.7434 0.0038 0.2495; 0.7380 0.0101 0.7490; 0.7648 0.2433 0.9957; 0.7589 0.2433 0.4946; 0.7522 0.5090 0.2696; 0.7373 0.5055 0.7616; 0.7388 0.7341 0.0206; 0.7645 0.7447 0.5065", "O": "0.1523 0.1660 0.1398; 0.1023 0.1548 0.3816; 0.1279 0.1378 0.6293; 0.1211 0.1580 0.8700; 0.0617 0.4127 0.1663; 0.1835 0.4092 0.4258; 0.0787 0.3985 0.6618; 0.1807 0.4115 0.9290; 0.1221 0.6668 0.1130; 0.1149 0.6597 0.3811; 0.1384 0.6422 0.6224; 0.1119 0.6362 0.8658; 0.0760 0.9222 0.2043; 0.1918 0.9279 0.4348; 0.0710 0.9024 0.6628; 0.1583 0.8930 0.9046; 0.3936 0.1170 0.1223; 0.3627 0.1640 0.3707; 0.3806 0.1101 0.6199; 0.3631 0.1004 0.8721; 0.4325 0.3906 0.1639; 0.3303 0.3510 0.6581; 0.4190 0.3426 0.9091; 0.3897 0.6339 0.1127; 0.3690 0.6239 0.3729; 0.3802 0.6153 0.6285; 0.3609 0.6092 0.8733; 0.3249 0.8655 0.1576; 0.4259 0.8662 0.4030; 0.3281 0.8508 0.6655; 0.4290 0.8490 0.9122; 0.6387 0.1389 0.1283; 0.6131 0.1247 0.3783; 0.6337 0.1460 0.6255; 0.6114 0.1399 0.8778; 0.6338 0.3729 0.3783; 0.5793 0.4049 0.6904; 0.6691 0.4079 0.9369; 0.6293 0.6040 0.1366; 0.6320 0.6513 0.3770; 0.6475 0.6475 0.6429; 0.6057 0.6432 0.8870; 0.5890 0.8842 0.1551; 0.6841 0.9045 0.4233; 0.5763 0.9045 0.6698; 0.6943 0.9046 0.9208; 0.8840 0.1201 0.1252; 0.8600 0.1162 0.3727; 0.8820 0.1129 0.6183; 0.8623 0.1185 0.8671; 0.8051 0.3484 0.1654; 0.9053 0.3661 0.4061; 0.8191 0.3504 0.6592; 0.9143 0.3697 0.9027; 0.8779 0.6096 0.1316; 0.8730 0.6162 0.3821; 0.8933 0.6045 0.6297; 0.8637 0.6522 0.8850; 0.8352 0.8524 0.1569; 0.9264 0.8503 0.4216; 0.8296 0.8495 0.6810"}}, "notes_on_the_results": {"doubts": ["The cell that is listed as the polar phase is strongly distorted, and lies 31% of the way to the tetragonal phase. The other energies count from it.", "In LDA, the polar phase relaxed to a structure nearer to the tetragonal phase. It ended 0.30 Å rms from the pure tetragonal phase, with 2 atoms over 0.7 Å from its sites, and 29% of the way to the polar phase.", "The cell that is listed as tetragonal is so only on average. It has distorted with the cell's own period, and only 66% of the Hf and Zr that could have eight bonds keep them. An undistorted tetragonal phase would lie higher."]}, "run_times": ["one phase's search with PET-MAD, and its r²SCAN+rVV10 relaxations in our DFT code, 20 runs (93 atoms): 567 to 8,490 s each on 8 vCPUs (AMD EPYC, Intel Xeon).", "tighter r²SCAN+rVV10 relaxations of the phases in our DFT code, 12 runs (93 atoms): 49 to 395 s each on 8 vCPUs (AMD EPYC, Intel Xeon).", "r²SCAN+rVV10 single points in our DFT code, with a search for lower electronic states and Bader charges (93 atoms): 353 s on 16 vCPUs (AMD EPYC).", "the phases, bands and saddle relaxed again in r²SCAN, in our DFT code, with steps from PET-MAD (93 atoms): 169 s on 8 vCPUs (AMD EPYC).", "tighter r²SCAN relaxations of the phases in our DFT code (93 atoms): 441 s on 8 vCPUs (Intel Xeon).", "r²SCAN single points in our DFT code, with a search for lower electronic states (93 atoms): 166 s on 16 vCPUs (AMD EPYC).", "the phases, bands and saddle relaxed again in PBEsol, in our DFT code, with steps from PET-MAD (93 atoms): 147 s on 8 vCPUs (AMD EPYC).", "tighter PBEsol relaxations of the phases in our DFT code (93 atoms): 296 s on 8 vCPUs (Intel Xeon).", "PBEsol single points in our DFT code, with a search for lower electronic states (93 atoms): 35 s on 16 vCPUs (AMD EPYC).", "the phases, bands and saddle relaxed again in LDA, in our DFT code, with steps from PET-MAD (93 atoms): 240 s on 8 vCPUs (AMD EPYC).", "tighter LDA relaxations of the phases in our DFT code (93 atoms): 108 s on 8 vCPUs (AMD EPYC).", "LDA single points in our DFT code, with a search for lower electronic states (93 atoms): 36 s on 16 vCPUs (AMD EPYC).", "HSE06 single points in our DFT code, with a search for lower electronic states (93 atoms): 34 s on one H200.", "r²SCAN+rVV10 single points in our DFT code, with a search for lower electronic states, 2 runs (93 atoms): 75 to 122 s each on 16 vCPUs (AMD EPYC)."]}